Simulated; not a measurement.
{"formula": "RbH2PO3", "space_group": "P2_1/c", "property": "point defect", "of": {"defect": "interstitial Rb"}, "method": {"name": "r²SCAN supercell at one k-point, searched from several starting structures in PBEsol, relaxed in VASP, given its energies by single points in our DFT code, corrected for its size, and set against HSE06's band edges", "program": "VASP 6.6.1 for the supercells' structures, with our DFT code for their energies, our DFT code for the band edges and the permittivity, and pydefect 0.10.1 for the correction", "known_error": "This sort of defect wasn't checked systematically, but donors' levels deeper than 0.1 eV were 0.4 eV from measured ones on average, and anion vacancies' 0.6 eV; formation energies were 0.5 eV off for Schottky and Frenkel pairs, nearly all in halides, and a like calculation of neutral oxygen vacancies was 0.8 eV off. All those tests but the oxygen vacancies' had VASP's energies for the supercells, and not our DFT code's. The cells weren't relaxed again in our DFT code, which would usually change the energies only slightly."}, "notes": ["Charges from +1 to −3 were calculated, in a supercell of 112 atoms whose images lie 11.5 Å apart. There, at one mean-value k-point, away from Γ, VASP relaxed twelve defect structures with PBEsol, and then, with r²SCAN, the best at each charge that the defect held. A relaxation stops, often at its first step in the second functional, once it is predicted to gain under 4 meV more in the first or 8 meV in the second, and that gain is counted. One that runs out of steps may have up to 50 meV left. The size correction (after Kumagai and Oba) uses a static permittivity of 4.7 to 5.6 by axis.", "By these energies the crystal can't form from H₂ and O₂ at 1000 K and 1 bar (−0.71 eV for H and −1.10 eV for O), so, of the growths that its competing phases allow, the one that needs the least of those gases is taken, whether or not it is the best. These energies put the crystal 4 meV per atom above its competing phases of other formulas, which is within the functional's error, so it is taken as level with them, which narrows the chemical potentials' range or fixes them. From its element at 0 K, whatever else that would form, it costs 1.93 eV less.", "Only its likeliest places were calculated, so a lower one may have been missed. Only the nearest neighbours are listed, so longer bonds may be left out. HSE06 often makes so wide a gap too narrow, by a few tenths of an eV or, in the widest, by over 2 eV, so levels may lie further from one edge or both than is given, and one just inside the true gap may be missed. The edges' error also passes into the formation energies of charged states, and of those with a shallow or localised carrier.", "The remaining notes are on the crystal's structure and ground state.", "The gap in r²SCAN is typically 20 to 30% too narrow, by our tests."], "caution": "Some of these results are doubtful; see the notes after them.", "values": {"host_band_gap_eV": 8.1, "stable_charges": [1], "further_charges_may_be_stable": true, "transition_levels": [], "formation_energy_with_fermi_level_at_valence_band_top_eV": {"+1": -2.62}, "formation_energy_with_fermi_level_in_mid_gap_eV": 1.43, "growth_for_these_energies": {"chemical_potentials_from_elements_at_0_K_eV": {"Rb": -1.93}, "in_equilibrium_with": ["solid PH₃ from our own calculations", "solid Rb₂HPO₃ (structure by analogy)", "solid RbH₂PO₄ from the Materials Project", "solid RbPO₃ from the Materials Project"]}}, "structure": {"cell": {"a": 7.547, "b": 8.695, "c": 12.535, "beta": 102.59}, "sites": [["Rb", "4e", 0.0531, 0.0192, 0.2305], ["Rb", "4e", 0.3992, 0.2408, 0.4875], ["H", "4e", 0.1945, 0.5906, 0.0187], ["H", "4e", 0.2676, 0.5916, 0.5487], ["H", "4e", 0.2357, 0.1505, 0.6931], ["H", "4e", 0.3704, 0.6384, 0.2444], ["P", "4e", 0.0719, 0.715, 0.0027], ["P", "4e", 0.4738, 0.5022, 0.2529], ["O", "4e", -0.0008, 0.7368, 0.1036], ["O", "4e", 0.062, 0.1891, 0.604], ["O", "4e", 0.1943, 0.6436, 0.4815], ["O", "4e", 0.3297, 0.1291, 0.7612], ["O", "4e", 0.395, 0.0052, 0.1374], ["O", "4e", 0.4497, 0.5149, 0.847]], "relaxed_in": "r²SCAN", "starting_structure": "a measured one from the Crystallography Open Database"}, "ground_state": {"method": "r²SCAN", "program": "our DFT code", "energy_above_hull_meV_per_atom": 4, "magnetic_order": "none"}, "notes_on_the_results": {"notes": ["Aligned by the mean electrostatic potential, HSE06's valence-band top lies 0.77 eV below r²SCAN's, and its conduction-band bottom 0.25 eV above r²SCAN's, whose gap is 7.08 eV with the supercell's settings. Unless it is said below, a deep level stays put while those edges move, so its depth changes by that edge's shift.", "The formation energies and levels are from single points in our DFT code with r²SCAN, at the same k-point, on the structures that VASP relaxed: the perfect cell's and the defect's at charges of +1, 0, −1, −2 and −3. The elements' energies are our DFT code's too, as the chemical potentials are. The structures, the spins, the orbitals that decide which states count and the relaxation that follows a capture are VASP's. So are r²SCAN's own gap and band edges above.", "At a charge of +1, it has 2 H at 2.61 to 3.47 Å, 6 O at 2.77 to 3.18 Å, 3 P at 3.19 to 3.39 Å and 3 Rb at 3.42 to 3.51 Å, and one H atom has moved 1.3 Å away from it. At a charge of −1, it has 4 H at 2.62 to 3.56 Å, 7 O at 2.76 to 3.19 Å, 3 P at 3.22 to 3.39 Å and 3 Rb at 3.40 to 3.57 Å, and one H atom has moved 1.9 Å off its site. At a charge of −3, it has 4 H at 2.45 to 3.25 Å, 3 O at 2.82 to 2.96 Å, 4 P at 3.33 to 3.44 Å and 1 Rb at 3.46 Å, and 2 H atoms have moved 2.2 to 2.7 Å off their sites.", "At a charge of −3 at least one starting structure didn't settle, or rearranged the whole cell, and is left out. At a charge of −1 or −3 the defect has more electrons than its kind usually holds. The extra electrons may be trapped on the host's atoms beside it, and no run shows whether they would be lower if trapped far away.", "A charge more negative than 0 would be unusual for this defect, and isn't counted. Whether a charge more negative than +1 is stable isn't known, since that turns on an energy that this method can't give.", "With the Fermi level less than 2.62 eV above the valence-band top its energy is below zero, so it would form until it had pushed the Fermi level back.", "At one or more charges, the potentials at the distant atoms, on which the correction for the supercell's size is aligned, disagree among themselves. So that correction is unusually uncertain there, and the values that it's likeliest to spoil aren't given."]}, "run_times": {"this_property": ["Our DFT code, r²SCAN single point (56 atoms, 12 k-points): 10 s on 16 vCPUs (AMD EPYC).", "Our DFT code, HSE06 single point with band energies (56 atoms, 12 k-points, bands at 2 k-points): 3.8 min on 32 vCPUs (AMD EPYC).", "Our DFT code, r²SCAN single point with band energies (56 atoms, 24 k-points, bands at 4 k-points): 12 s on 16 vCPUs (AMD EPYC).", "Our DFT code, r²SCAN DFPT Γ-point phonons, permittivity and Born charges with their ground state (56 atoms, 12 k-points, further k-points of its own for the field's response): 2.8 min on 16 vCPUs (AMD EPYC).", "pydefect, finite-size charge corrections, 16 runs: 2 to 4 s each on 4 vCPUs (AMD EPYC), summing to 43 s.", "Our DFT code, r²SCAN single point, 6 runs (1 k-point): from 37 s (113 atoms, charged cell) to 2.7 min (113 atoms, spin-polarised, charged cell) on 4 vCPUs (Intel Xeon), summing to 9.4 min.", "Its runs, timed or not, include those on the perfect crystal, and any on an element, but not those behind its hull of competing phases."]}}